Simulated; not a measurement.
{"formula": "RbCuPtCl6", "space_group": "P312", "property": "effective masses", "method": {"name": "r²SCAN+rVV10 without spin–orbit coupling or phonons, as the bare bands' conductivity masses, averaged over each edge's carriers at 300 K", "program": "The DFT code and BoltzTraP2 26.3.1"}, "notes": ["A carrier's mass is the harmonic mean over directions.", "The distance to the next band is the least at one k-point, among the states within 0.1 eV of the edge.", "A density-of-states mass gives the effective density of states at 300 K, and can lie under the conductivity mass where a band isn't parabolic.", "Values are capped at 50 mₑ. A heavier mass is only rough, and the interpolation's noise can make it far too light.", "Coordinates of k are in the reciprocal axes of the conventional cell.", "The remaining notes are on the crystal's structure and ground state.", "r²SCAN binds monovalent Cu in halides too weakly against divalent Cu and the metal, by 0.3 to 0.5 eV for each Cu atom in our tests against measurement. So it makes the real CuCl, CuBr and CuI unstable, and halides with less Cu too stable.", "r²SCAN+rVV10 puts Cu's and Ag's filled d levels too high, so such a compound's gap is typically 1 to 2 eV too narrow, and can close."], "caution": "Some of these results are doubtful; see the notes after them.", "structure": {"cell": {"a": 6.34, "c": 7.156}, "sites": [["Rb", "1a", 0, 0, 0], ["Cu", "1d", "1/3", "2/3", 0.5], ["Pt", "1f", "2/3", "1/3", 0.5], ["Cl", "6l", 0.3748, 0.0178, 0.6855]], "relaxed_in": "r²SCAN+rVV10", "starting_structure": "a calculated one from the Alexandria database"}, "values": {"electron_mass_mₑ": 7.0, "electron_masses_by_direction_mₑ": {"in the ab plane": 6.7, "along c": 7.5}, "electron_density_of_states_mass_mₑ": 10, "effective_density_of_conduction_states_at_300_K_per_cm3": 8.1e+20, "conduction_bottom_at": "near k = (0.67, −0.33, 0.25)", "distance_to_the_next_conduction_band_eV": 0.06, "hole_mass_mₑ": "over 50", "hole_masses_by_direction_mₑ": {"in the ab plane": "over 50", "along c": "over 50"}, "hole_density_of_states_mass_mₑ": 43, "effective_density_of_valence_states_at_300_K_per_cm3": 7.1e+21, "valence_top_at": "near k = (0.33, 0.33, 0.16)", "distance_to_the_next_valence_band_eV": 0.0}, "ground_state": {"method": "r²SCAN+rVV10", "program": "dft", "energy_above_hull_meV_per_atom": 116, "magnetic_order": "none"}, "notes_on_the_results": {"notes": ["Holes, whose edge lies at a point near k = (0.33, 0.33, 0.16): 80 mₑ in the ab plane and 55 along c, with a harmonic mean of 70. Their density-of-states mass, with all bands and valleys, is 43.2 mₑ. At the edge's own wavevector, the next band lies 0.03 eV lower. Among the states within 0.1 eV of the edge, that vertical distance falls to zero.", "HSE06 puts the valence top near k = (0, 0, 0.1), so the holes' masses may differ from these.", "The gap of these bands, 0.37 eV, is well under HSE06's with spin–orbit coupling, 1.44, so their edges may be other states than the real ones, or have other shapes."], "on_the_method": {"known_error": "We have no test on bands as narrow as its electrons' and holes', whose masses depend strongly on the functional, and whose real carriers often hop as small polarons."}}, "run_times": {"this_property": ["r²SCAN+rVV10 single point with band energies, 3 runs (9 atoms, 5×5×5 k-mesh): from 14 s (bands at 2 k-points) to 42 s (bands at 40 k-points) on 4 vCPUs (Intel Xeon), summing to 76 s.", "r²SCAN+rVV10 single point with band energies, 3 runs (9 atoms, 5×5×5 k-mesh): from 13 s (bands at 187 k-points) to 63 s (bands at 320 k-points) on 16 vCPUs (Intel Xeon), summing to 1.8 min.", "BoltzTraP2, band interpolation and Boltzmann transport (9 atoms, 4 bands, 209 irreducible k-points): 5 s on 4 vCPUs (AMD EPYC).", "Together these used 34 vCPU-minutes."]}}